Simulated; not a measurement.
{"reaction": "Sb(iBu)3 → SbH(iBu)2 + Me2C=CH2", "what": "β-Hydride elimination from iBu in triisobutylantimony, in the gas", "ligands": {"iBu": "isobutyl"}, "about": "Each species is calculated as one uncharged molecule in vacuum, in its lowest form found, whatever its form in a real solid, liquid or vapour. Molecules are chosen to fill series, and some have never been made.", "series": ["β-Hydride elimination from iBu in M(iBu)3, in the gas", "β-Hydride elimination from X in SbX3, in the gas"], "method": {"program": "The DFT code, in Gaussian basis sets, with all electrons and scalar relativity (X2C).", "structures": "Shapes, conformers and spins were searched with the learned potential OrbMol-v2. The lowest few of each spin were then relaxed in PBE0-D3(BJ), which also gave the harmonic vibrations. That used x2c-TZVPPall on C and H, and the energies' basis on other atoms.", "energies": "Single points on those structures, each with a search for lower electronic states, in x2c-TZVPPall (quadruple zeta from K on) with added diffuse functions, and with no counterpoise correction. Open shells are unrestricted, and so is a singlet where that lowers it. Each species has the spin that is lowest in ωB97M-V, which is the main method. ωB97M(2) is a double hybrid.", "CCSD(T)": "On restricted Hartree–Fock orbitals, in x2c-TZVPPall, plus MP2's change on going to x2c-QZVPPall with added diffuse functions. Hf to Hg instead have cc-pwCVTZ-PP and cc-pwCVQZ-PP, with core potentials. The valence is correlated, with any shells just under it, and the rest is frozen. It isn't extrapolated to a complete basis.", "thermal_terms": "An ideal gas at 1 bar, of rigid rotors with PBE0-D3(BJ)'s unscaled harmonic vibrations. The entropy of modes under about 100 cm⁻¹ is damped by Grimme's formula. Only one conformer counts, so entropies and free energies of floppy molecules are rough. All the methods share these terms, and the spin–orbit shift.", "charges_and_bond_orders": "Intrinsic charges and spin populations come from the DFT code's own form of intrinsic atomic orbitals, and bond orders are Wiberg–Mayer indices in similar orbitals.", "spin_orbit_coupling": "Its shift is that of self-consistent two-component PBE0, in a triple-zeta basis with spin–orbit core potentials on heavy atoms. A light degenerate radical has its first-order lowering instead, and a free F, Cl or Br atom has its hydride's shift plus that lowering (an atom's from the DFT code's built-in PBE atom)."}, "check_against_measurements": "This kind of step is unchecked, as the check had no such case. On 16 measured enthalpies of reductive elimination (of H2, CH4, SiH4 or a halogen, mostly from groups 13 and 14), ωB97M-V is off by a mean of 11 kJ/mol (3.7%), and passes the marks that were set beforehand.", "check_of_the_search": "Of 139 random reactions that were searched again, with 2.5 times the effort and other random starts, 0 of 263 species and 2 of 32 saddles came out over 4 kJ/mol lower. The largest fall in a barrier was 41 kJ/mol (13%). The reaction enthalpies moved by a mean of 0.1 kJ/mol (0.04%). That leaves out 1 whose repeat hadn't ended.", "products_less_reactants": {"enthalpy_at_298_K_kJ_per_mol": {"ωB97M-V": 91.9, "PBE0-D3(BJ)": 99.5, "r²SCAN-D4": 89.1, "ωB97M(2)": 94.5, "CCSD(T)": 93.3}, "agreement": "The 5 values agree on its sign. They span 10 kJ/mol, or 11% of ωB97M-V's.", "its_parts_kJ_per_mol": {"ωB97M-V electronic energy": 108.6, "spin–orbit shift": 0.0, "PBE0-D3(BJ) zero-point energy": -18.0, "heating to 298 K": 1.2}, "PBE0-D3(BJ)_entropy_at_298_K_J_per_mol_K": 187, "ωB97M-V_Gibbs_energy_at_1_bar_kJ_per_mol": {"298 K": 36, "500 K": -4, "700 K": -44}, "D3(BJ)_dispersion's_part_of_PBE0's_value_kJ_per_mol": 23.6}, "barrier": {"path": "One step, in the reactant's spin, in which a hydrogen moves from the ligand's β carbon to the centre, through a four-membered ring. No other mechanism was searched, and one may be faster.", "search": "It's the lowest found in 48 tries with the learned potential OrbMol-v2, refined in PBE0-D3(BJ). It was followed downhill to both sides in PBE0-D3(BJ) too.", "check_against_measurements": "This reaction counts as unchecked, as the check had too few cases like it. A check on 9 measured activation energies (of β-hydride elimination from alkyls of B, Al and Ga, and of the decay of SiH4, Si2H6 and GeH4) missed its marks, as only 5 gave a saddle in PBE0. With ωB97M-V added for such saddles, 9 of the same cases give one, and ωB97M-V is off by a mean of 10 kJ/mol (6.3%), and most on Si2H6, whose saddle lies under its products. Its changes between like molecules are 83% off, and too few are clear for a verdict.", "from_the_separate_reactants_to_the_saddle_without_tunnelling": {"enthalpy_at_298_K_kJ_per_mol": {"ωB97M-V": 265.8, "PBE0-D3(BJ)": 242.5, "r²SCAN-D4": 226.2, "ωB97M(2)": 261.5, "CCSD(T)": 246.0}, "agreement": "The 5 values agree on its sign. They span 40 kJ/mol, or 15% of ωB97M-V's.", "its_parts_kJ_per_mol": {"ωB97M-V electronic energy": 285.4, "spin–orbit shift": -0.3, "PBE0-D3(BJ) zero-point energy": -20.2, "heating to 298 K": 1.0}, "PBE0-D3(BJ)_entropy_at_298_K_J_per_mol_K": 9, "ωB97M-V_Gibbs_energy_at_1_bar_kJ_per_mol": {"298 K": 263, "500 K": 261, "700 K": 258}, "D3(BJ)_dispersion's_part_of_PBE0's_value_kJ_per_mol": -0.1}, "saddle_in_PBE0-D3(BJ)": {"imaginary_wavenumber_cm⁻¹": 1047, "breaking": [{"bond": "C–H", "length_Å": 1.394, "order": 0.42}, {"bond": "Sb–C", "length_Å": 2.842, "order": 0.53}], "forming": [{"bond": "Sb–H", "length_Å": 1.945, "order": 0.53}], "moving_hydrogen's_intrinsic_charge_e": 0.03, "centre's_intrinsic_charge_e": 0.54, "atoms_Å": "Sb 0.000 0.000 0.000; C 2.357 -3.089 0.577; C 2.358 -1.758 -0.143; C 3.586 -0.903 0.099; C 1.787 -1.696 -1.418; H 2.429 -2.961 1.659; H 1.455 -3.660 0.358; H 3.216 -3.684 0.255; H 1.518 -1.009 0.679; H 4.460 -1.345 -0.388; H 3.443 0.100 -0.308; H 3.801 -0.810 1.165; H 1.132 -2.480 -1.775; H 2.102 -0.955 -2.139; C -1.850 -3.780 1.712; C -1.051 -2.481 1.701; C -1.494 -1.577 2.840; C -1.151 -1.824 0.327; H -1.752 -4.297 2.670; H -2.913 -3.580 1.547; H -1.514 -4.459 0.925; H -0.001 -2.734 1.875; H -2.532 -1.261 2.708; H -0.874 -0.680 2.908; H -1.425 -2.100 3.796; H -2.189 -1.548 0.115; H -0.848 -2.533 -0.444; C -0.360 2.899 2.042; C -1.385 2.712 0.931; C -0.931 3.397 -0.350; C -1.697 1.238 0.711; H 0.599 2.448 1.766; H -0.692 2.428 2.970; H -0.180 3.957 2.245; H -2.310 3.207 1.255; H 0.013 2.975 -0.709; H -0.774 4.467 -0.192; H -1.670 3.279 -1.146; H -2.098 0.784 1.619; H -2.460 1.115 -0.067"}}, "rates": {"method": "Transition-state theory for this one path, with no tunnelling or recrossing. It's capped where the step or its reverse would outrun the collisions of hard spheres 5 Å across. It's the forward rate alone, in the high-pressure limit, so a small molecule at a reactor's pressure can be far slower, and a surface far faster. The rates aren't checked against measurements, and an error of 10 kJ/mol changes one 8-fold at 300 °C. The methods share their entropies, whose error can be tenfold too, and isn't in the spread.", "200 °C": {"log10_of_the_rate_per_s": {"ωB97M-V": -15.8, "PBE0-D3(BJ)": -13.3, "r²SCAN-D4": -11.5, "ωB97M(2)": -15.4, "CCSD(T)": -13.6}, "spread_across_methods_in_powers_of_ten": 4.4, "in_ωB97M-V": {"set_by": "the saddle", "ΔH_kJ_per_mol": 267, "log10_of_the_prefactor_of_exp(−ΔH/RT)_per_s": 13.6}}, "300 °C": {"log10_of_the_rate_per_s": {"ωB97M-V": -10.6, "PBE0-D3(BJ)": -8.5, "r²SCAN-D4": -7.0, "ωB97M(2)": -10.2, "CCSD(T)": -8.8}, "spread_across_methods_in_powers_of_ten": 3.6, "in_ωB97M-V": {"set_by": "the saddle", "ΔH_kJ_per_mol": 267, "log10_of_the_prefactor_of_exp(−ΔH/RT)_per_s": 13.7}}, "400 °C": {"log10_of_the_rate_per_s": {"ωB97M-V": -6.9, "PBE0-D3(BJ)": -5.1, "r²SCAN-D4": -3.8, "ωB97M(2)": -6.6, "CCSD(T)": -5.4}, "spread_across_methods_in_powers_of_ten": 3.1, "in_ωB97M-V": {"set_by": "the saddle", "ΔH_kJ_per_mol": 267, "log10_of_the_prefactor_of_exp(−ΔH/RT)_per_s": 13.8}}}, "species": [{"species": "Sb(iBu)3", "name": "triisobutylantimony", "formula": "C12H27Sb", "spin": "singlet", "starts_relaxed": {"by the learned potential": 48, "by DFT, until clearly higher": 2}, "in_PBE0-D3(BJ)": {"bonds_to_the_centre": [{"ligand": "iBu", "count": 2, "distances_Å": {"Sb–C": 2.18}, "bond_order": 0.92, "relaxed_force_constant_N_per_m": 190, "ligand's_intrinsic_charge_e": -0.21}, {"ligand": "iBu", "count": 1, "distances_Å": {"Sb–C": 2.17}, "bond_order": 0.93, "relaxed_force_constant_N_per_m": 198, "ligand's_intrinsic_charge_e": -0.22}], "angles_degrees": {"C–Sb–C": [93, 94]}, "centre's_charge_e": {"intrinsic": 0.64, "Bader": 1.01}, "dipole_moment_D": 0.84, "highest_filled_level_eV": -6.07, "orbital_gap_eV": 5.86, "zero_point_energy_kJ_per_mol": 958.4, "entropy_at_298_K_J_per_mol_K": 585, "strongest_harmonic_infrared_bands_[cm⁻¹,km/mol]": [[1498, 74], [3032, 124], [3099, 83], [3109, 196], [3117, 181]], "atoms_Å": "Sb 0.000 0.000 0.000; C 3.401 0.215 -1.084; C 2.517 -0.852 -1.711; C 2.607 -2.158 -0.935; C 1.078 -0.375 -1.858; H 4.442 -0.112 -1.038; H 3.364 1.145 -1.655; H 3.077 0.438 -0.063; H 2.900 -1.044 -2.722; H 2.270 -2.020 0.098; H 1.988 -2.936 -1.388; H 3.635 -2.524 -0.896; H 0.476 -1.103 -2.410; H 1.042 0.565 -2.414; C -2.412 -3.642 1.126; C -1.789 -2.256 1.238; C -2.837 -1.231 1.643; C -1.091 -1.875 -0.060; H -2.883 -3.944 2.065; H -3.180 -3.656 0.347; H -1.662 -4.393 0.867; H -1.032 -2.291 2.031; H -3.602 -1.135 0.867; H -2.397 -0.242 1.802; H -3.337 -1.521 2.569; H -1.812 -1.809 -0.882; H -0.356 -2.635 -0.335; C -1.678 3.105 0.571; C -1.480 2.648 -0.866; C -0.175 3.188 -1.433; C -1.573 1.133 -0.994; H -0.879 2.723 1.214; H -2.628 2.747 0.973; H -1.670 4.195 0.644; H -2.298 3.074 -1.462; H 0.681 2.820 -0.858; H -0.149 4.279 -1.395; H -0.034 2.884 -2.473; H -2.514 0.772 -0.574; H -1.544 0.824 -2.042"}}, {"species": "SbH(iBu)2", "name": "hydridodiisobutylantimony", "formula": "C8H19Sb", "spin": "singlet", "starts_relaxed": {"by the learned potential": 32, "by DFT, until clearly higher": 3}, "in_PBE0-D3(BJ)": {"bonds_to_the_centre": [{"ligand": "H", "count": 1, "distances_Å": {"Sb–H": 1.714}, "bond_order": 0.96, "relaxed_force_constant_N_per_m": 219, "ligand's_intrinsic_charge_e": -0.12}, {"ligand": "iBu", "count": 2, "distances_Å": {"Sb–C": 2.172}, "bond_order": 0.94, "relaxed_force_constant_N_per_m": 195, "ligand's_intrinsic_charge_e": -0.2}], "angles_degrees": {"C–Sb–C": [95], "C–Sb–H": [93, 95]}, "centre's_charge_e": {"intrinsic": 0.52, "Bader": 0.99}, "dipole_moment_D": 0.93, "highest_filled_level_eV": -6.48, "orbital_gap_eV": 6.18, "zero_point_energy_kJ_per_mol": 657.2, "entropy_at_298_K_J_per_mol_K": 483, "strongest_harmonic_infrared_bands_[cm⁻¹,km/mol]": [[1498, 40], [1931, 193], [3033, 100], [3103, 71], [3116, 212]], "atoms_Å": "Sb 0.000 0.000 0.000; H -1.686 0.266 -0.162; C -0.476 2.960 -1.806; C 0.743 2.907 -0.899; C 1.199 4.313 -0.530; C 0.477 2.089 0.357; H -1.330 3.393 -1.277; H -0.285 3.572 -2.690; H -0.772 1.966 -2.151; H 1.557 2.425 -1.454; H 1.430 4.902 -1.421; H 0.414 4.838 0.022; H 2.090 4.289 0.101; H -0.344 2.522 0.935; H 1.359 2.077 1.001; C 2.300 -0.340 2.575; C 1.064 -1.223 2.668; C 0.818 -1.647 4.111; C -0.170 -0.536 2.098; H 2.547 -0.096 1.538; H 3.171 -0.833 3.010; H 2.143 0.600 3.112; H 1.253 -2.128 2.079; H 1.681 -2.176 4.522; H -0.051 -2.303 4.188; H 0.632 -0.772 4.741; H -1.043 -1.187 2.177; H -0.395 0.378 2.657"}}, {"species": "Me2C=CH2", "name": "isobutene", "formula": "C4H8", "smiles": "C=C(C)C", "spin": "singlet"}], "run_times": ["search over shapes, conformers and spins, with the learned potential OrbMol-v2, 3 runs (12 to 40 atoms): 18 to 449 s each on 4 vCPUs (AMD EPYC, Intel Xeon).", "PBE0-D3(BJ) relaxations and vibrations, in the DFT code, 2 runs (28 to 40 atoms): 261 to 492 s each on 16 vCPUs (AMD EPYC).", "single points in four functionals, with PBE0's charges and bond orders, in the DFT code, 3 runs (28 to 40 atoms): 138 to 399 s each on 16 vCPUs (AMD EPYC).", "PBE0-D3(BJ) relaxations and vibrations, in the DFT code (12 atoms): 16 s on 4 vCPUs (AMD EPYC).", "single points in four functionals, with PBE0's charges and bond orders, in the DFT code (12 atoms): 53 s on 4 vCPUs (AMD EPYC).", "PBE0 single points without and with spin–orbit coupling, in the DFT code, 2 runs (40 atoms): 22 to 36 s each on 16 vCPUs (AMD EPYC).", "CCSD(T) in a triple-zeta basis, and MP2 in a quadruple-zeta one, in the DFT code, 3 runs (28 to 40 atoms): 36 to 83 s each on one H200.", "PBE0 single points without and with spin–orbit coupling, in the DFT code (28 atoms): 22 s on 8 vCPUs (AMD EPYC).", "PBE0 single points without and with spin–orbit coupling, in the DFT code (12 atoms): 4 s on 4 vCPUs (AMD EPYC).", "CCSD(T) in a triple-zeta basis, and MP2 in a quadruple-zeta one, in the DFT code (12 atoms): 16 s on 8 vCPUs (AMD EPYC).", "search for the saddle point, with the learned potential OrbMol-v2 (40 atoms): 1,891 s on 4 vCPUs (Intel Xeon).", "PBE0-D3(BJ) saddle search and vibrations, in the DFT code (40 atoms): 797 s on 16 vCPUs (AMD EPYC)."]}